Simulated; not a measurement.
{"material": "amorphous SiO₂/largely crystalline HfO₂ with an oxide layer of 50% Mg and 50% Nb", "family": "dipole layers between amorphous silica and largely crystalline hafnia", "design": {"dopant": "Nb", "codopant": "Mg", "share": 50}, "added_cations_1e14_per_cm2": {"Mg": 3.63, "Nb": 3.63}, "method": "Learned potentials made this structure. NEP89 quenched the two films, and PET-MAD relaxed them, and then, with every mass set to 25 u, melted the middle of the stack at 5000 K, held it at 3200 K for 4.5 ps, cooled it to 1400 K in 9 ps and then to 100 K, and relaxed it. r²SCAN at 500 eV (PAW, Γ point, dipole correction) then relaxed it for up to 12 steps, towards 0.12 eV/Å. Atoms tagged 0 stayed where the potentials put them, and those tagged 2 moved as one body. The undoped stacks' and crystalline oxides' values were calculated beforehand in the DFT code, with the same PAW files. A threshold shift is the vacuum step of a blank, which is the same stack with a layer of HfO₂, less this stack's.", "check_against_measurements": "This method missed its check: for six elements, differences between mean shifts were 0.32 V off, where 0.25 was allowed and predicting no change gives 0.44. That supports a large change's direction, and not its size. The other quantities are unchecked. No measured shift was compared for Nb.", "limits": "There is no silicon channel, gate metal or fixed charge, and the layer was put at the interface by hand. The potentials have no explicit long-range electrostatics. PET-MAD's energies favour large dipoles more than r²SCAN's do, so it probably exaggerates differences between layers. The slab's free faces can set its gap. The melt's height is fixed by an assumed volume for each oxide, which the added thickness mostly repeats.", "note": "This is one small glass. Its step scatters from glass to glass by 0.6 to 1.2 V, depending on the layer, so only the mean of many is a prediction. A state's shares are as the DFT code divides it among the atoms, and another division would give other shares.", "zero_of_the_shifts": "The blank only adds HfO₂ to HfO₂, which should shift nothing, yet its vacuum step lies 0.26 ± 0.05 V from that of the stack with no layer, for an unknown cause. So the zero of these shifts is unsure by about that much, and those from the blank were mostly more negative than the measured ones. This layer's mean shift is negative from the blank and positive from the stack with no layer, so the calculation doesn't show which way it moves a threshold.", "threshold_shift_of_all_cells_V": {"mean": -0.062, "standard_error": 0.082, "cells": 128, "mean_from_the_stack_with_no_layer": 0.203}, "r2SCAN": {"vacuum_step_hafnia_less_silica_eV": -1.369, "slab_gap_eV": 3.348, "highest_filled_state_shares": {"Si": 0.03, "O": 0.94, "Hf": 0.01, "Nb": 0.0, "Mg": 0.01}, "lowest_empty_state_shares": {"Si": 0.0, "O": 0.33, "Hf": 0.07, "Nb": 0.59, "Mg": 0.0}, "threshold_shift_V": -0.111, "largest_force_left_eV_per_angstrom": 0.744, "dopants": {"Mg": {"effective_coordination_number": 3.49, "oxygen_bond_angstrom": 1.967, "share_of_its_oxygens_on_Si": 0.57, "share_of_its_oxygens_on_Hf": 0.5}, "Nb": {"effective_coordination_number": 5.01, "oxygen_bond_angstrom": 1.941, "share_of_its_oxygens_on_Si": 0.32, "share_of_its_oxygens_on_Hf": 0.58}}, "Si_O_Si_bridges": 39, "oxygens_on_one_Si": 18, "O_O_bonds": 0}, "structure_from_the_learned_potentials": {"cell_angstrom": [10.5, 10.5, 29.0], "elements": "Si O Si O O O O O O Si O O Si O O O Si O O O Si O O O Si O O O O O Si O Si Si Si Si Si Si O O O O O Si Si O O O Si O O Si O Si Si O O Si O Si O O O O Si O O O O O Si O O Hf O O O O O O O O Hf Hf O Hf O O Hf O O O O O O O O O Hf Hf Hf Hf Hf Hf Hf O Hf O O O O O Hf Hf Hf Hf O O O Hf O O O Hf O O O Hf O O O O O Hf Hf O O O O Hf O Hf O O Nb Mg O O O Mg Nb Nb O O O Mg Nb O O O Mg O O O O O", "tags": "0010100110000100011111110000010100001110001101101101011001100100011011102112212211121121212121122212121112211112112122112222112222121221121212211111111111111111111111", "positions_angstrom": [[4.132, 8.754, 5.997], [2.688, 8.373, 5.295], [1.154, 1.933, 14.824], [7.721, 10.191, 6.358], [10.134, 3.256, 12.729], [3.812, 10.216, 6.605], [1.936, 1.716, 6.115], [3.994, 2.888, 10.117], [2.279, 7.767, 12.134], [5.612, 3.394, 6.709], [0.353, 2.418, 8.205], [10.269, 0.332, 6.711], [8.254, 7.881, 8.532], [9.231, 3.149, 10.302], [8.756, 3.938, 7.967], [3.432, 5.638, 8.415], [9.342, 2.672, 8.798], [1.619, 1.953, 10.787], [10.2, 7.481, 11.672], [6.49, 1.842, 10.352], [3.753, 7.699, 11.434], [5.959, 4.308, 10.965], [3.608, 5.923, 14.827], [1.461, 6.289, 10.105], [0.407, 1.832, 6.667], [3.043, 1.366, 8.385], [9.001, 9.326, 8.515], [4.945, 4.82, 6.285], [0.233, 7.231, 5.616], [1.661, 3.481, 14.407], [9.237, 6.753, 6.055], [3.486, 7.929, 9.84], [8.638, 3.799, 6.34], [2.546, 6.866, 9.04], [3.883, 5.871, 6.86], [1.753, 7.31, 6.142], [1.119, 6.72, 11.66], [5.055, 5.115, 15.021], [8.689, 0.722, 11.589], [9.83, 2.774, 5.84], [2.514, 5.866, 5.965], [5.71, 3.415, 8.313], [5.54, 3.412, 17.875], [7.216, 1.283, 11.732], [7.04, 8.724, 6.139], [3.721, 3.907, 12.537], [7.333, 2.666, 12.684], [8.46, 1.379, 8.321], [5.564, 3.116, 9.906], [7.115, 2.602, 15.874], [4.424, 7.41, 6.885], [8.575, 7.258, 11.603], [5.634, 8.903, 5.335], [4.924, 4.849, 12.175], [5.572, 2.699, 16.372], [9.16, 6.843, 7.678], [8.917, 5.226, 5.627], [3.011, 1.615, 10.03], [8.08, 7.376, 10.038], [3.354, 1.25, 6.816], [6.888, 8.104, 7.66], [7.748, 8.131, 12.588], [7.098, 3.296, 6.044], [4.581, 2.198, 6.305], [8.854, 0.055, 7.471], [4.697, 8.797, 12.133], [3.77, 0.457, 10.961], [1.863, 7.658, 7.762], [5.784, 5.208, 13.56], [4.45, 6.284, 11.595], [4.532, 10.415, 12.286], [8.114, 7.74, 5.392], [9.126, 1.556, 23.651], [3.877, 10.296, 15.666], [8.045, 8.472, 20.106], [6.317, 1.554, 23.701], [9.127, 5.059, 23.648], [7.866, 10.104, 17.955], [1.387, 3.305, 21.889], [3.882, 8.555, 23.652], [10.398, 8.704, 16.585], [8.098, 3.69, 18.053], [1.499, 8.446, 17.722], [10.421, 10.303, 23.277], [0.091, 6.531, 17.844], [4.164, 3.264, 19.569], [3.877, 1.561, 23.647], [1.172, 1.154, 13.453], [7.754, 1.556, 22.178], [4.982, 1.23, 16.681], [3.918, 6.804, 21.692], [5.61, 9.154, 15.651], [9.133, 8.557, 23.651], [5.23, 5.018, 19.74], [1.568, 5.021, 16.444], [3.874, 5.059, 23.652], [6.316, 5.054, 23.702], [3.912, 3.312, 21.692], [6.609, 5.268, 18.245], [5.171, 6.805, 23.278], [6.633, 8.57, 17.338], [2.506, 5.056, 22.176], [9.303, 3.222, 19.557], [9.302, 6.865, 19.547], [3.999, 6.725, 19.6], [6.637, 3.306, 21.888], [10.424, 6.805, 23.273], [2.572, 6.684, 18.169], [0.021, 8.685, 19.346], [7.969, 5.203, 20.002], [2.121, 1.326, 16.039], [9.163, 3.304, 21.694], [8.923, 3.357, 16.244], [1.529, 1.739, 18.061], [7.754, 5.056, 22.177], [3.827, 10.402, 19.594], [9.166, 10.304, 21.694], [1.067, 5.056, 23.699], [10.376, 1.324, 19.173], [9.136, 10.171, 19.544], [1.067, 1.554, 23.705], [6.323, 8.557, 23.703], [6.64, 10.304, 21.886], [5.166, 3.306, 23.275], [5.973, 5.615, 16.261], [2.684, 3.42, 18.136], [6.642, 6.807, 21.891], [5.174, 10.304, 23.276], [1.39, 10.306, 21.889], [3.917, 10.302, 21.695], [7.988, 1.555, 19.998], [9.167, 6.807, 21.691], [5.587, 7.137, 18.44], [2.509, 8.557, 22.178], [2.503, 1.556, 22.178], [2.606, 1.67, 19.973], [2.703, 5.043, 20.027], [1.393, 6.807, 21.884], [10.204, 2.037, 15.558], [10.417, 3.304, 23.278], [0.134, 3.411, 17.87], [7.759, 8.556, 22.179], [1.074, 8.554, 23.701], [3.062, 8.52, 20.042], [1.405, 5.029, 18.394], [6.757, 8.67, 14.051], [1.282, 5.412, 12.62], [2.747, 8.817, 16.225], [0.465, 6.776, 14.83], [6.495, 0.961, 18.553], [9.488, 7.104, 16.082], [8.635, 3.803, 11.96], [6.115, 0.325, 12.459], [5.286, 9.735, 18.44], [8.079, 6.904, 17.845], [1.887, 3.36, 12.336], [1.794, 5.405, 14.669], [7.95, 8.031, 15.571], [0.053, 5.006, 19.796], [9.049, 5.199, 15.699], [0.043, 1.195, 11.906], [4.663, 3.559, 15.36], [8.447, 5.644, 11.992], [2.249, 10.336, 18.262], [5.108, 1.532, 19.761], [3.878, 0.159, 13.741]]}, "structure_after_r2SCAN": {"cell_angstrom": [10.5, 10.5, 29.0], "elements": "Si O Si O O O O O O Si O O Si O O O Si O O O Si O O O Si O O O O O Si O Si Si Si Si Si Si O O O O O Si Si O O O Si O O Si O Si Si O O Si O Si O O O O Si O O O O O Si O O Hf O O O O O O O O Hf Hf O Hf O O Hf O O O O O O O O O Hf Hf Hf Hf Hf Hf Hf O Hf O O O O O Hf Hf Hf Hf O O O Hf O O O Hf O O O Hf O O O O O Hf Hf O O O O Hf O Hf O O Nb Mg O O O Mg Nb Nb O O O Mg Nb O O O Mg O O O O O", "tags": "0010100110000100011111110000010100001110001101101101011001100100011011102112212211121121212121122212121112211112112122112222112222121221121212211111111111111111111111", "positions_angstrom": [[4.132, 8.754, 5.997], [2.688, 8.373, 5.295], [1.423, 1.797, 14.506], [7.721, 10.191, 6.358], [9.586, 3.19, 13.372], [3.812, 10.216, 6.605], [1.936, 1.716, 6.115], [3.968, 2.88, 10.2], [2.365, 7.262, 12.187], [5.612, 3.394, 6.709], [0.353, 2.418, 8.205], [10.269, 0.332, 6.711], [8.254, 7.881, 8.532], [9.353, 3.078, 10.378], [8.756, 3.938, 7.967], [3.432, 5.638, 8.415], [9.342, 2.672, 8.798], [1.634, 1.945, 10.747], [10.23, 7.346, 11.524], [6.398, 1.75, 10.238], [3.748, 7.659, 11.394], [6.045, 4.3, 10.832], [3.621, 5.932, 14.684], [1.459, 6.138, 9.985], [0.407, 1.832, 6.667], [3.043, 1.366, 8.385], [9.001, 9.326, 8.515], [4.945, 4.82, 6.285], [0.233, 7.231, 5.616], [1.874, 3.27, 13.926], [9.237, 6.753, 6.055], [3.292, 8.039, 9.877], [8.638, 3.799, 6.34], [2.546, 6.866, 9.04], [3.883, 5.871, 6.86], [1.753, 7.31, 6.142], [1.073, 6.478, 11.528], [5.115, 5.244, 14.744], [8.627, 0.843, 11.588], [9.83, 2.774, 5.84], [2.514, 5.866, 5.965], [5.71, 3.415, 8.313], [5.708, 3.371, 17.409], [7.103, 1.244, 11.638], [7.04, 8.724, 6.139], [3.739, 4.472, 12.344], [7.009, 2.633, 12.547], [8.46, 1.379, 8.321], [5.541, 3.084, 9.87], [7.392, 2.752, 15.324], [4.424, 7.41, 6.885], [8.607, 7.129, 11.499], [5.634, 8.903, 5.335], [5.115, 5.125, 11.94], [5.857, 2.754, 15.859], [9.16, 6.843, 7.678], [8.917, 5.226, 5.627], [3.016, 1.572, 9.995], [8.048, 7.274, 9.978], [3.354, 1.25, 6.816], [6.888, 8.104, 7.66], [7.87, 8.11, 12.434], [7.098, 3.296, 6.044], [4.581, 2.198, 6.305], [8.854, 0.055, 7.471], [4.495, 8.79, 12.237], [3.771, 0.401, 10.875], [1.863, 7.658, 7.762], [5.913, 5.486, 13.331], [4.874, 6.52, 11.156], [4.478, 10.412, 12.247], [8.114, 7.74, 5.392], [9.048, 1.553, 23.191], [4.051, 10.232, 15.572], [7.971, 8.47, 19.67], [6.239, 1.551, 23.241], [9.048, 5.055, 23.189], [7.716, 10.058, 17.549], [1.309, 3.302, 21.43], [3.804, 8.552, 23.192], [10.447, 8.75, 16.178], [8.221, 3.845, 17.472], [1.527, 8.409, 17.346], [10.343, 10.3, 22.818], [0.148, 6.563, 17.414], [4.115, 3.21, 19.111], [3.799, 1.558, 23.187], [1.018, 0.844, 13.332], [7.676, 1.553, 21.718], [5.437, 1.232, 16.125], [3.84, 6.801, 21.232], [5.608, 8.998, 15.211], [9.054, 8.554, 23.192], [5.152, 4.971, 19.249], [1.4, 4.788, 15.962], [3.796, 5.056, 23.193], [6.238, 5.051, 23.243], [3.834, 3.309, 21.232], [6.645, 5.243, 17.862], [5.093, 6.802, 22.818], [6.616, 8.468, 16.888], [2.427, 5.053, 21.716], [9.197, 3.241, 19.097], [9.303, 6.922, 19.116], [3.98, 6.698, 19.142], [6.559, 3.302, 21.429], [10.346, 6.802, 22.814], [2.627, 6.585, 17.657], [-0.074, 8.692, 18.925], [7.922, 5.13, 19.58], [2.474, 1.299, 15.697], [9.085, 3.301, 21.235], [9.188, 3.453, 15.701], [1.396, 1.763, 17.46], [7.676, 5.053, 21.718], [3.672, 10.408, 19.128], [9.088, 10.301, 21.234], [0.989, 5.053, 23.24], [10.249, 1.31, 18.634], [9.041, 10.199, 19.084], [0.988, 1.551, 23.245], [6.245, 8.554, 23.244], [6.562, 10.301, 21.426], [5.088, 3.303, 22.816], [5.994, 5.8, 15.977], [2.663, 3.388, 17.692], [6.564, 6.804, 21.432], [5.096, 10.301, 22.816], [1.312, 10.303, 21.43], [3.838, 10.299, 21.235], [7.897, 1.595, 19.526], [9.088, 6.804, 21.232], [5.64, 7.192, 18.184], [2.431, 8.554, 21.718], [2.425, 1.553, 21.719], [2.567, 1.664, 19.576], [2.644, 5.03, 19.593], [1.315, 6.804, 21.424], [10.676, 1.986, 15.605], [10.339, 3.301, 22.818], [0.127, 3.477, 17.595], [7.68, 8.553, 21.719], [0.995, 8.551, 23.241], [2.947, 8.486, 19.526], [1.37, 5.024, 18.01], [6.738, 8.776, 13.68], [1.015, 5.079, 12.345], [2.751, 8.807, 15.898], [0.641, 6.757, 14.476], [6.379, 0.981, 17.94], [9.541, 7.174, 15.661], [8.5, 3.678, 12.033], [6.124, 0.128, 12.304], [4.946, 9.768, 17.682], [8.119, 6.903, 17.43], [2.209, 3.46, 11.929], [1.86, 5.319, 14.302], [7.986, 8.103, 15.224], [0.024, 5.103, 19.402], [9.109, 5.32, 15.254], [0.001, 1.205, 11.81], [4.899, 3.638, 14.922], [8.404, 5.532, 11.91], [2.071, 10.367, 17.866], [5.038, 1.46, 19.222], [3.922, 0.386, 13.653]]}, "run_times": ["melt and quench of 2 cells with the learned potential PET-MAD, 64 runs (166 atoms): 3,460 to 5,289 s each on 4 vCPUs (AMD EPYC).", "r²SCAN relaxation, 128 runs (166 atoms): 103 to 1,461 s each on 16 vCPUs (AMD EPYC, Intel Xeon).", "HSE06 single point, 4 runs (166 atoms): 423 to 511 s each on 16 vCPUs (AMD EPYC)."]}